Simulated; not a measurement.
{"formula": "ZrRhGe", "space_group": "Pnma", "property": "relaxed structure and formation energy", "method": {"name": "r²SCAN", "program": "dft", "known_error": "On alloys and other crystals with few anions or none in our tests, it missed measured formation enthalpies by 0.05 eV per atom and volumes by 1.5% on average. Its competing phases and elements may have used one too. Put on one zero, their energies agreed within 0.13 meV per atom in nine of ten, but about one magnetic run in fifty ended in another state."}, "notes": ["A learned potential took the relaxation's first steps, and DFT finished it. No distortion of lower symmetry was looked for, except any that an order of spins or orbitals brings, so the crystal may be unstable against one.", "The hull is built from a list of measured and predicted phases of these elements, in the same method. Most of those were relaxed by a learned potential and then loosely by DFT, which in a few left the potential's cell as it was.", "In our tests the cohesive energies of 22 transition metals missed by 0.4 eV per atom on average, and a compound carries its elements' errors in proportion.", "The states at the Fermi level are averaged over about 0.1 eV.", "The formation energy is relative to ω-Zr (lower in r²SCAN than its usual form), fcc Rh and diamond Ge."], "values": {"formation_energy_eV_per_atom": -1.005, "energy_above_hull_meV_per_atom": 0, "cohesive_energy_eV_per_atom": 6.01, "band_gap_eV": 0.0, "states_at_fermi_level_per_eV_per_atom": 0.62, "unenhanced_sommerfeld_coefficient_mJ_per_K2_per_mol_of_atoms": 1.45, "density_g_per_cm3": 8.84, "volume_Å3_per_atom": 16.71, "magnetic_order": "none", "dimensions_of_bonding": 3, "is_polar": false, "nearest_neighbours_Å": {"Rh–Ge": 2.49, "Zr–Ge": 2.82}, "neighbours": {"Zr": "5 Ge (2 at 2.82, 1 at 2.83 and 2 at 2.85 Å), 6 Rh at 2.92 to 3.17 Å and 4 Zr (2 at 3.43 and 2 at 3.54 Å)", "Rh": "4 Ge (2 at 2.49, 1 at 2.53 and 1 at 2.54 Å), 6 Zr at 2.92 to 3.17 Å and 2 Rh at 2.95 Å", "Ge": "4 Rh (2 at 2.49, 1 at 2.53 and 1 at 2.54 Å) and 5 Zr (2 at 2.82, 1 at 2.83 and 2 at 2.85 Å)"}, "shortest_distances_of_other_pairs_Å": {"Ge–Ge": 3.9}, "lowest_mixture_of_other_formulas": [{"formula": "Zr4Rh7Ge6", "space_group": "Im-3m", "share_of_atoms": 0.648, "formation_energy_eV_per_atom": -0.913, "structure_is_by_analogy": true}, {"formula": "Zr5Ge4", "space_group": "P4_12_12", "share_of_atoms": 0.236, "formation_energy_eV_per_atom": -0.921, "structure_is_from": "the Materials Project"}, {"formula": "Zr3Rh4", "space_group": "R-3", "share_of_atoms": 0.117, "formation_energy_eV_per_atom": -0.875, "structure_is_from": "Alexandria"}], "energy_above_that_mixture_meV_per_atom": -94}, "structure": {"cell": {"a": 6.628, "b": 3.998, "c": 7.569}, "sites": [["Zr", "4c", 0.0212, 0.25, 0.1922], ["Rh", "4c", 0.1449, 0.25, 0.5669], ["Ge", "4c", 0.2664, 0.25, 0.8858]], "relaxed_in": "r²SCAN", "before_relaxation": {"source": "a calculated one from the Materials Project", "space_group": "Pnma", "cell": {"a": 6.633, "b": 3.997, "c": 7.573}, "sites": [["Zr", "4c", 0.0211, 0.25, 0.1919], ["Rh", "4c", 0.1448, 0.25, 0.567], ["Ge", "4c", 0.2664, 0.25, 0.8857]]}}, "notes_on_the_results": {"notes": ["Learned potentials relaxed some other structures of this formula and put them higher, and DFT didn't calculate them, so one may still be lower. The nearest are in space groups Ima2 and P-62c, and are estimated to lie about 25 and 95 meV per atom higher.", "The relaxed crystal is itself among the listed phases, one from the Materials Project, and the Materials Project or the COD lists a sample in its space group.", "No lower state came from starting with parallel or opposed spins."]}, "run_times": {"relaxation_and_ground_state": ["The learned potential PET-MAD, first guess at the structure, which DFT may not use (12 atoms): 15 s on 4 vCPUs (AMD EPYC).", "r²SCAN single point, 8 runs (12 atoms): from 11 s (192 k-points, light settings) to 37 s (168 k-points, spin-polarised, light settings) on 4 vCPUs (AMD EPYC), summing to 3.3 min.", "r²SCAN single point, 4 runs: from 9 s (12 atoms, 450 k-points) to 25 s (24 atoms, 96 k-points, spin-polarised, light settings) on 16 vCPUs (AMD EPYC), summing to 65 s.", "r²SCAN relaxation (12 atoms, 200 k-points, 6 steps): 14 s on 16 vCPUs (AMD EPYC).", "r²SCAN single point with band energies (12 atoms, 224 k-points, bands at 210 k-points): 14 s on 16 vCPUs (AMD EPYC).", "Together these used 39 vCPU-minutes."]}}